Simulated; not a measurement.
{"formula": "Ta5B6", "space_group": "Cmmm", "property": "core-level shift in X-ray photoemission", "of": {"line": "Ta 4f", "reference": "tantalum, in space group 229"}, "method": {"name": "r²SCAN without spin–orbit coupling, with a core electron lifted to the Fermi level on one atom in a supercell of 99 atoms, and the valence electrons relaxed (ΔSCF). Our own script subtracts the reference crystal's result", "program": "VASP 6.6.1", "known_error": "In our tests on 43 lines of metals it missed the measured shifts by 0.3 eV on average, and Pd's and Pt's in intermetallics were about 0.6 too high."}, "notes": ["The sites of Ta are numbered as the structure lists them, and a value without a site is the mean over its atoms.", "A positive shift is a higher binding energy than the reference's. The initial-state part is from the level's depth in the ground state, and the screening part is positive where the hole is screened less well than in the reference. Satellites, vibrations and surfaces are left out.", "The level's depth is from the crystal's own cell, and the screening part from two runs of the supercell with the same settings, with the hole and without. There the hole's atom is a species of its own, and the others may have softer PAW files.", "The reference was calculated at its measured structure."], "values": {"binding_energy_from_the_fermi_level_eV": 22.91, "binding_energy_shift_eV": 1.31, "initial_state_part_eV": 1.07, "screening_part_eV": 0.25, "binding_energy_from_the_fermi_level_by_site_eV": {"Ta1": 23.53, "Ta2": 22.79, "Ta3": 22.73}, "binding_energy_shift_by_site_eV": {"Ta1": 1.93, "Ta2": 1.19, "Ta3": 1.13}, "initial_state_part_by_site_eV": {"Ta1": 1.72, "Ta2": 0.94, "Ta3": 0.87}, "screening_part_by_site_eV": {"Ta1": 0.21, "Ta2": 0.26, "Ta3": 0.26}, "counted_from": "the Fermi level", "reference_counted_from": "the Fermi level"}, "structure": {"cell": {"a": 3.142, "b": 22.657, "c": 3.288}, "sites": [["Ta", "2a", 0, 0, 0], ["Ta", "4i", 0, 0.3857, 0], ["Ta", "4j", 0, 0.1943, 0.5], ["B", "4i", 0, 0.2733, 0], ["B", "4j", 0, 0.0825, 0.5], ["B", "4j", 0, 0.4604, 0.5]], "relaxed_in": "r²SCAN", "starting_structure": "a measured one from the Crystallography Open Database"}, "ground_state": {"method": "r²SCAN", "program": "our DFT code", "energy_above_hull_meV_per_atom": 0, "magnetic_order": "none"}, "run_times": {"this_property": ["VASP, r²SCAN ground state with its core levels, 2 runs: 19 s (1 atom, 23×23×23 k-mesh) and 1.7 min (11 atoms, 960 k-points) on 16 vCPUs (AMD EPYC).", "VASP, r²SCAN ΔSCF core-level binding energy from a ground state and a core-hole run, 4 runs: from 5.0 min (27 atoms, 4×4×4 k-mesh) to 27 min (99 atoms, 24 k-points) on 16 vCPUs, summing to 78 min.", "Together these used 21 vCPU-hours.", "Its runs, timed or not, include those on its reference."]}}